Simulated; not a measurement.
{"formula": "Sc3GaTe6", "space_group": "Cmc2_1", "property": "point defect", "of": {"defect": "Sc on Ga's site"}, "method": {"name": "r²SCAN+rVV10 supercell at one k-point, searched from several starting structures in PBEsol, corrected for its size, and set against HSE06's band edges", "program": "VASP 6.6.1, with our DFT code for the band edges and the permittivity, and pydefect 0.10.1 for the correction", "known_error": "This sort of defect wasn't checked systematically, but donors' levels deeper than 0.1 eV were 0.4 eV from measured ones on average, and anion vacancies' 0.6 eV; formation energies were 0.5 eV off for Schottky and Frenkel pairs, nearly all in halides, and a like calculation of neutral oxygen vacancies was 0.8 eV off."}, "notes": ["Charges from +2 to −2 were calculated, in a supercell of 60 atoms whose images lie 11.5 Å apart. There, at one mean-value k-point, away from Γ, VASP relaxed 13 defect structures with PBEsol, and then, with r²SCAN+rVV10, the best at each charge that the defect held. A relaxation stops, often at its first step in the second functional, once it is predicted to gain under 4 meV more in the first or 8 meV in the second, and that gain is counted. One that runs out of steps may have up to 50 meV left. The size correction (after Kumagai and Oba) uses a static permittivity of 18 to 20 by axis.", "Where Sc has a partly filled d or f shell, its levels are less sure, since r²SCAN misplaces such a shell.", "An electron that might trap itself beside it wasn't sought. Only the nearest neighbours are listed, so longer bonds may be left out.", "The remaining notes are on the crystal's structure and ground state.", "Without spin–orbit coupling, a narrow gap in r²SCAN+rVV10 of a compound of Sb, Te, Hg or Tl can be too wide as well as too narrow."], "caution": "Some of these results are doubtful; see the notes after them.", "values": {"host_band_gap_eV": 1.05, "stable_charges": [0], "transition_levels": [], "formation_energy_with_fermi_level_at_valence_band_top_eV": {"0": 0.96}, "formation_energy_with_fermi_level_in_mid_gap_eV": 0.96, "growth_for_these_energies": {"favours_the_defect": "most", "chemical_potentials_from_elements_at_0_K_eV": {"Sc": -3.13, "Ga": -0.51}, "in_equilibrium_with": ["the phases into which the crystal would decompose, in its place", "solid Sc₂Te₃ from the Materials Project"]}}, "structure": {"cell": {"a": 11.577, "b": 14.314, "c": 6.951}, "sites": [["Sc", "4a", 0, 0.0924, 0], ["Sc", "8b", 0.1815, 0.4036, 0.11], ["Ga", "4a", 0, 0.2938, 0.6392], ["Te", "4a", 0, 0.2793, 0.267], ["Te", "4a", 0, 0.462, 0.7975], ["Te", "8b", 0.1648, 0.039, 0.3017], ["Te", "8b", 0.1721, 0.225, 0.8374]], "relaxed_in": "r²SCAN+rVV10", "starting_structure": "a calculated one from the Alexandria database"}, "ground_state": {"method": "r²SCAN+rVV10", "program": "our DFT code", "energy_above_hull_meV_per_atom": 108, "magnetic_order": "none"}, "notes_on_the_results": {"notes": ["Aligned by the mean electrostatic potential, HSE06's valence-band top lies 0.17 eV below r²SCAN+rVV10's, and its conduction-band bottom 0.23 eV above r²SCAN+rVV10's, whose gap is 0.65 eV with the supercell's settings. These values leave out spin–orbit coupling, which narrows the ground state's gap by 0.07 eV. Unless it is said below, a deep level stays put while those edges move, so its depth changes by that edge's shift.", "The defect is neutral at every Fermi level, with no level in the gap.", "At a charge of 0, it has 4 Te at 2.74 to 2.78 Å, where Ga had 4 Te at 2.60 to 2.65 Å.", "These energies put the crystal 108 meV per atom above its competing phases of other formulas, so it is taken as level with them, which narrows the chemical potentials' range or fixes them.", "No growth is in equilibrium with so unstable a crystal. Its own atoms' chemical potentials are on average 0.11 eV higher than those that are used, and one element's may be several times that, which would shift the formation energies, but not the levels."]}, "run_times": {"this_property": ["Our DFT code, r²SCAN single point, 2 runs (20 atoms): 39 s (16 k-points) and 1.7 min (64 k-points) on 4 vCPUs (Intel Xeon).", "Our DFT code, r²SCAN single point with band energies, 2 runs (20 atoms, 48 k-points): 62 s (bands at 20 k-points) and 2.0 min (bands at 67 k-points) on 16 vCPUs (AMD EPYC).", "Our DFT code, r²SCAN single point with band energies, 2 runs (20 atoms): 1.7 min (54 k-points, bands at 4 k-points) and 2.2 min (48 k-points, bands at 7 k-points) on 4 vCPUs (Intel Xeon).", "Our DFT code, HSE06 single point with band energies (20 atoms, 36 k-points, bands at 3 k-points): 5.1 min on 32 vCPUs (Intel Xeon).", "Our DFT code, r²SCAN DFPT Γ-point phonons, permittivity and Born charges with their ground state (20 atoms, 64 k-points, 240-point k-mesh for the field's response in a reduced basis): 1.9 h on 16 vCPUs (AMD EPYC).", "pydefect, finite-size charge corrections, 12 runs: 2 to 3 s each on 4 vCPUs (AMD EPYC), summing to 28 s.", "Its runs, timed or not, include those on the perfect crystal, and any on an element, but not those behind its hull of competing phases."]}}